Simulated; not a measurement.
{"formula": "Na3Ga(HPO4)(PO4)(OH)", "space_group": "C2/m", "property": "lattice thermal conductivity", "of": {"temperature_K": 300}, "method": {"name": "the phonons' Boltzmann equation by relaxation times, with three-phonon and isotope scattering, and wave-like tunnelling between branches, on forces from r²SCAN", "program": "The DFT code and phono3py 4.13, with our own scripts for the force constants", "known_error": "In our tests near 300 K, some in PBEsol, crystals that were too anharmonic for this method or had imaginary modes came out at 0.3 to 4 times the measured value."}, "notes": ["The crystal is taken as perfectly ordered, and any mixing of its elements on one kind of site, as in a solid solution, would usually lower the conductivity, and greatly if their masses differ widely.", "Hydrogen's zero-point motion is large, and its effect on the force constants is left out. An element's sites are numbered in the order in which the structure lists them.", "Wavevectors q are in the reciprocal axes of the conventional cell.", "The remaining notes are on the crystal's structure and ground state.", "The gap in r²SCAN is typically 20 to 30% too narrow, by our tests."], "caution": "Some of these results are doubtful; see the notes after them.", "structure": {"cell": {"a": 15.384, "b": 7.151, "c": 7.031, "beta": 96.48}, "sites": [["Na", "4e", 0.25, 0.25, 0], ["Na", "4h", 0, 0.2358, 0.5], ["Na", "4i", 0.3873, 0, 0.789], ["Ga", "4f", 0.25, 0.25, 0.5], ["H", "4i", 0.0588, 0, 0.893], ["H", "4i", 0.189, 0, 0.6827], ["P", "4i", 0.1188, 0, 0.2015], ["P", "4i", 0.3799, 0, 0.2743], ["O", "4i", 0.0269, 0, 0.2605], ["O", "4i", 0.117, 0, 0.974], ["O", "4i", 0.2411, 0, 0.6179], ["O", "4i", 0.3332, 0, 0.072], ["O", "4i", 0.4786, 0, 0.2829], ["O", "8j", 0.147, 0.3227, 0.6148], ["O", "8j", 0.17, 0.178, 0.2648]], "relaxed_in": "r²SCAN", "starting_structure": "a calculated one from the Materials Project"}, "values": {"conductivity_W_per_m_K": null}, "ground_state": {"method": "r²SCAN", "program": "dft", "energy_above_hull_meV_per_atom": 0, "magnetic_order": "none"}, "notes_on_the_results": {"notes": ["The conductivity isn't settled, since the fitted force constants give imaginary phonons, among them one of 22i cm⁻¹ at the zone-boundary point q = (1, 0, 0) (in the Brillouin zone of C2/m), with 78% of its kinetic energy on Na (75% on Na1) and 17% on O, so the crystal may be unstable at 0 K in this method, though the error from the fit or the k-points can be as large in a soft mode.", "With the imaginary modes simply left out, phono3py gives 1.1 W/(m K) at 300 K, as a mean over directions, with principal values from 0.90 to 1.2. That is by relaxation times and tunnelling, and without four-phonon scattering. It may be far off, and counts as no value. In our test in DFT, five real crystals with modes of up to 110i cm⁻¹ came out at 0.3 to 1.9 times their measured conductivities.", "In its harmonic spectrum, by frozen waves, a mode at Γ or on the zone's boundary is too soft, beside the calculation's noise, to be sure of its frequency or that it's real."]}, "run_times": {"this_property": ["Drawing of randomly displaced supercells: 6 s on 4 vCPUs (AMD EPYC).", "r²SCAN single point, 74 runs: from 8 s (102 atoms, 4 k-points) to 32 s (170 atoms, 6 k-points) on 16 vCPUs (AMD EPYC), summing to 20 min.", "r²SCAN DFPT permittivity and Born charges with their ground state (34 atoms, 36 k-points, further k-points of its own for the field's response): 26 s on 16 vCPUs (AMD EPYC).", "phono3py, harmonic phonons, after a fit of force constants to given forces (34 atoms, 150 q-points): 6.7 min on 16 vCPUs (Intel Xeon).", "phono3py, phonon Boltzmann transport by relaxation times with three-phonon scattering, after a fit of force constants to given forces (34 atoms, 150 q-points): 9.4 min on 16 vCPUs (Intel Xeon).", "Together these used 9.8 vCPU-hours."]}}